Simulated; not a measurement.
{"formula": "Ca8AuIn2", "space_group": "C2/m", "property": "Bader charges", "method": {"name": "r²SCAN, with Bader's analysis of the density", "program": "our DFT code", "known_error": "In our tests on over 100 crystals, our DFT code's and VASP's mean charges of an element differed by 0.01 e in the median, and by about 0.3 e at most, in perchlorates, where our DFT code's match a calculation with all the electrons."}, "notes": ["Sites are numbered by element in the order of the structure's list, and are given only where an element's atoms differ by 0.05 e or more.", "A Bader charge is not an oxidation state: in a salt it's usually smaller, and in an alloy it also counts how the atoms share the space.", "Our own script averages the atoms' charges, and gives any maximum of the density on a bond between two like atoms of a non-metal or metalloid to those atoms.", "Electrons between the atoms, as in an electride, count as an atom's unless the density has a maximum there.", "The values leave out spin–orbit coupling."], "structure": {"cell": {"a": 18.897, "b": 5.417, "c": 7.351, "beta": 109}, "sites": [["Ca", "4i", 0.0963, 0, 0.4318], ["Ca", "4i", 0.1562, 0, 0.9538], ["Ca", "4i", 0.2936, 0, 0.7053], ["Ca", "4i", 0.4768, 0, 0.2099], ["Au", "2a", 0, 0, 0], ["In", "4i", 0.32, 0, 0.2958]], "relaxed_in": "r²SCAN", "starting_structure": "a calculated one from the Alexandria database"}, "values": {"mean_charges_e": {"Ca": 1.2, "Au": -3.44, "In": -3.09}, "charges_of_unlike_sites_e": {"Ca1": 1.17, "Ca2": 1.24, "Ca3": 1.19, "Ca4": 1.21}, "mean_basin_volumes_Å3": {"Ca": 18.9, "Au": 68.0, "In": 68.0}}, "ground_state": {"method": "r²SCAN", "program": "our DFT code", "energy_above_hull_meV_per_atom": 30, "magnetic_order": "none"}, "run_times": {"this_property": ["Our DFT code, r²SCAN single point with Bader charges (11 atoms, 240 k-points): 17 s on 16 vCPUs (AMD EPYC)."]}}